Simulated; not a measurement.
{"formula": "Cu4Au3Ga2", "space_group": "C2/m", "property": "relaxed structure and formation energy", "method": {"name": "r²SCAN", "program": "dft", "known_error": "On alloys and other crystals with few anions or none in our tests, it missed measured formation enthalpies by 0.05 eV per atom and volumes by 1.5% on average. Its competing phases and elements may have used any of our builds. Put on one zero, their energies agreed within 0.13 meV per atom in nine of ten, but about one magnetic run in fifty ended in another state."}, "notes": ["A learned potential took the relaxation's first steps, and DFT finished it. No distortion of lower symmetry was looked for, except any that an order of spins or orbitals brings, so the crystal may be unstable against one.", "The values with spin–orbit coupling rest on a further run, with no atom moved. All the others leave it out.", "The hull is built from a list of measured and predicted phases of these elements, in the same method. Most of those were relaxed by a learned potential and then loosely by DFT, which in a few left the potential's cell as it was.", "In our tests the cohesive energies of 22 transition metals missed by 0.4 eV per atom on average, and a compound carries its elements' errors in proportion.", "The states at the Fermi level are averaged over about 0.1 eV.", "A label such as Cu1 counts that element's sites, in the structure's order.", "The formation energy is relative to fcc Cu, fcc Au and α-Ga.", "Our list of phases has no other structure of this formula, so none was compared."], "structure": {"cell": {"a": 8.723, "b": 4.382, "c": 6.945, "beta": 103.65}, "sites": [["Cu", "4i", 0.1148, 0, 0.6588], ["Cu", "4i", 0.3203, 0, 0.9925], ["Au", "2a", 0, 0, 0], ["Au", "4i", 0.4347, 0, 0.6694], ["Ga", "4i", 0.2354, 0, 0.3122]], "relaxed_in": "r²SCAN", "before_relaxation": {"source": "a calculated one from the Alexandria database", "space_group": "C2/m", "cell": {"a": 8.733, "b": 4.47, "c": 7.08, "beta": 103.38}, "sites": [["Cu", "4i", 0.1143, 0, 0.6583], ["Cu", "4i", 0.3199, 0, 0.9934], ["Au", "2a", 0, 0, 0], ["Au", "4i", 0.4361, 0, 0.6718], ["Ga", "4i", 0.2344, 0, 0.3143]]}}, "values": {"formation_energy_eV_per_atom": -0.063, "energy_above_hull_meV_per_atom": 55, "cohesive_energy_eV_per_atom": 3.57, "band_gap_eV": 0.0, "states_at_fermi_level_per_eV_per_atom": 0.26, "unenhanced_sommerfeld_coefficient_mJ_per_K2_per_mol_of_atoms": 0.62, "density_g_per_cm3": 12.68, "volume_Å3_per_atom": 14.33, "magnetic_order": "none", "formation_energy_with_spin_orbit_eV_per_atom": -0.073, "band_gap_with_spin_orbit_eV": 0.0, "states_at_fermi_level_with_spin_orbit_per_eV_per_atom": 0.27, "dimensions_of_bonding": 3, "is_polar": false, "nearest_neighbours_Å": {"Cu–Ga": 2.5, "Au–Ga": 2.61, "Cu–Au": 2.66}, "neighbours": {"Cu1": "4 Ga (2 at 2.53, 1 at 2.85 and 1 at 3.11 Å), 2 Cu at 2.57 and 2.61 Å and 6 Au (4 at 2.71 to 2.78 and 2 at 3.12 Å)", "Cu2": "3 Ga (1 at 2.50 and 2 at 3.00 Å), 4 Cu (2 at 2.52, 1 at 2.57 and 1 at 3.11 Å) and 5 Au at 2.66 to 2.81 Å", "Au1": "2 Ga at 2.61 Å, 8 Cu (4 at 2.69, 2 at 2.78 and 2 at 2.81 Å) and 4 Au at 3.13 Å", "Au2": "7 Cu (5 at 2.66 to 2.78 and 2 at 3.12 Å), 4 Ga (3 at 2.67 and 1 at 2.85 Å) and 3 Au (1 at 2.85 and 2 at 3.13 Å)", "Ga": "7 Cu (3 at 2.50 to 2.53 and 4 at 2.85 to 3.11 Å) and 5 Au (1 at 2.61, 3 at 2.67 and 1 at 2.85 Å)"}, "shortest_distances_of_other_pairs_Å": {"Ga–Ga": 3.37}, "lowest_mixture_of_other_formulas": [{"formula": "Cu3Au", "space_group": "Pm-3m", "share_of_atoms": 0.518, "formation_energy_eV_per_atom": -0.041, "structure_is_from": "the Materials Project"}, {"formula": "AuGa", "space_group": "Pnma", "share_of_atoms": 0.407, "formation_energy_eV_per_atom": -0.219, "structure_is_from": "the Materials Project"}, {"formula": "Cu3Ga", "space_group": "P6_3/mmc", "share_of_atoms": 0.074, "formation_energy_eV_per_atom": -0.105, "structure_is_from": "the Materials Project"}], "energy_above_that_mixture_meV_per_atom": 55}, "notes_on_the_results": {"notes": ["No lower state came from starting with parallel spins."]}, "run_times": {"relaxation_and_ground_state": ["The learned potential PET-MAD, first guess at the structure, which DFT may not use (9 atoms): 10 s on 4 vCPUs (AMD EPYC).", "r²SCAN single point, 4 runs (9 atoms): from 15 s (75 k-points, spin-polarised) to 30 s (240 k-points, spin-polarised, light settings) on 4 vCPUs (Intel Xeon), summing to 83 s.", "r²SCAN single point (9 atoms, 720 k-points): 19 s on 16 vCPUs (Intel Xeon).", "r²SCAN relaxation, 2 runs (9 atoms): 24 s (300 k-points, 7 steps) and 24 s (720 k-points, 6 steps) on 16 vCPUs (Intel Xeon).", "r²SCAN single point with band energies (9 atoms, 384 k-points, bands at 432 k-points): 13 s on 16 vCPUs (AMD EPYC).", "r²SCAN single point with density of states (9 atoms, 192 k-points, 1,536-point k-mesh for the density of states): 15 s on 16 vCPUs (Intel Xeon).", "r²SCAN+SOC single point with density of states (9 atoms, 192 k-points, 1,536-point k-mesh for the density of states): 67 s on 16 vCPUs (Intel Xeon).", "Together these used 49 vCPU-minutes."]}}